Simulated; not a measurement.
{"formula": "Cs2PdF6", "space_group": "Fm-3m", "property": "band gap under pressure", "method": {"name": "r²SCAN, from cells of slightly less and more volume with the shape and atoms relaxed, at 0 K", "program": "dft", "known_error": "In our tests of r²SCAN on nine mostly stiff crystals without moments, the gap's dE/d ln V was on average 1.0 eV from the measured one and its dE/dP 7 meV per GPa, though a soft crystal's error per GPa can be many times that."}, "notes": ["The remaining notes are on the crystal's structure and ground state.", "In our tests on compounds of Rh, Ir, Pd, Pt or Au with oxygen or a halogen, the gap in r²SCAN was typically 30 to 50% narrower than HSE06's, which may itself be too wide."], "caution": "Some of these results are doubtful; see the notes after them.", "structure": {"cell": {"a": 9.012}, "sites": [["Cs", "8c", 0.25, 0.25, 0.25], ["Pd", "4a", 0, 0, 0], ["F", "24e", 0.213, 0, 0]], "relaxed_in": "r²SCAN", "starting_structure": "a measured one from the Crystallography Open Database"}, "values": {"gap_slope_with_pressure_meV_per_GPa": -43.4, "gap_slope_with_log_volume_eV": 0.76, "least_direct_gap_slope_with_log_volume_eV": 0.33, "hydrostatic_bulk_modulus_GPa": 17.6}, "ground_state": {"method": "r²SCAN", "program": "dft", "energy_above_hull_meV_per_atom": 0, "band_gap_eV": 2.82, "magnetic_order": "none"}, "notes_on_the_results": {"notes": ["With 2% less and more volume (steps of 0.02 in ln V), and the shape and atoms relaxed, the pressure changes by +0.37 and −0.33 GPa, which is a bulk modulus of 17.6 GPa.", "The r²SCAN gap changes by −16 meV when squeezed and by +15 meV when stretched, so dE/d ln V is 0.76 eV and dE/dP is −43.4 meV per GPa.", "The least direct gap changes by −7 meV when squeezed and by +6 meV when stretched, so its dE/d ln V is 0.33 eV and its dE/dP is −18.8 meV per GPa.", "A slope of under 1 eV in the volume is within the method's error, so even its sign is unsure.", "The remaining notes are on the crystal's structure and ground state.", "Only estimates put some other structures of this formula higher, so one may still be lower. They rest partly on a stored DFT result in the DFT code's r²SCAN+rVV10, shifted by a fit to the scale of the DFT code's r²SCAN, and partly on a structure that a learned potential relaxed, and DFT didn't."]}, "run_times": {"this_property": ["r²SCAN relaxation in a fixed cell, 3 runs (9 atoms, 6×6×6 k-mesh): from 8 s (1 step) to 10 s (3 steps) on 4 vCPUs (AMD EPYC), summing to 27 s.", "r²SCAN single point with band energies, 3 runs (9 atoms, 4×4×4 k-mesh, bands at 22 k-points): 8 s each on 4 vCPUs (AMD EPYC), summing to 24 s.", "Together these used 3.4 vCPU-minutes."]}}